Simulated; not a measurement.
{"material": "amorphous Sn₇₉Si₁₄Ga₇ oxide", "family": "amorphous oxide semiconductors", "design": {"base": "Sn", "second": "Si", "second_percent": 14, "third": "Ga", "third_percent": 7, "fourth": null, "fourth_percent": 0}, "nominal_atomic_percent": {"Ga": 2.36, "O": 66.27, "Si": 4.72, "Sn": 26.64}, "method": "One cell of this glass, which learned potentials quenched from the melt and DFT then relaxed. One cell's values scatter about the glass's. Springs kept the hot anions from pairing. So fast a quench leaves more disorder than a real glass has, and the composition may really crystallise or unmix. VASP then calculated the cells in r²SCAN+rVV10 at one k-point, without spin. A cell counts as relaxed if no force is over 0.15 eV/Å. A learned potential proposes how the ions follow a strain or a field, and directions in which it slides are pinned. That can leave one cell's modulus a fifth too high. The moduli are Voigt's averages, an upper bound. Neighbours are counted within 1.32 times the cation's usual distance to its three nearest anions, and their means are over the cations. The mean bond length averages each kind of bond's median. The formation energy is from the elements' crystals and molecules, whose runs had their own cutoff and k-meshes, with no correction. The electrons' responses are plain r²SCAN's. ε∞ is from our DFT code, by perturbation theory on a 3×3×3 mesh, with the cells as VASP had relaxed them. The ions' part of κ is VASP's, with Born charges from a finite field at one k-point. The spectrum is VASP's, of independent electrons on a 3×3×3 mesh, with the empty bands raised by HSE06's shift. Tauc's line is fitted where α is 30,000 to 200,000 per cm, and no gap is given where it ends well below the cells' lowest transitions. The index is at 633 nm, from our DFT code's ε∞, with that spectrum's dispersion.", "check_against_measurements": {"summary": "Against measurements on dense films and bulk glasses of oxides and oxynitrides, this method's mean error, and its root-mean-square error in a change, were: density 1% low and 5% (45 cases); Young's modulus 18% low and 21% (29 cases); index 1% high and 3% (34 cases); dielectric constant κ 3% low and 37% (76 cases); Tauc gap 13% low and 23% (31 cases, and 1 with no value). Over amorphous materials of all sorts, they were 1% high and 2% for 50 bond lengths, and 1% high and 13% for 53 coordination numbers. No formation energy or thermal conductivity was compared. Those cases had ε∞ from VASP's finite field at one k-point, so the index and κ with our DFT code's ε∞ haven't been compared with measurements.", "properties": {"density": {"bar": "met", "least_change_taken_as_resolved": "12%"}, "Young's modulus": {"bar": "missed, with an error in a change of 21% (23% among films), against a bar of 11% and 64% for predicting no change", "least_change_taken_as_resolved": "26%"}, "refractive index": {"bar": "missed, with an error in a change of 4.1% among films, against a bar of 3.5% and 19% for predicting no change", "least_change_taken_as_resolved": "7%"}, "dielectric constant κ": {"bar": "missed, with an error in a change of 37% (45% among films), against a bar of 15% and 90% for predicting no change", "least_change_taken_as_resolved": "57%"}, "mean bond length": {"bar": "missed, with an error in a change of 2.7% among films, against a bar of 2% and 22% for predicting no change", "least_change_taken_as_resolved": "4%"}, "mean coordination number": {"bar": "missed, with an error in a change of 13% (15% among films), against a bar of 10% and 69% for predicting no change", "least_change_taken_as_resolved": "17%"}}}, "atoms_in_the_cell": {"Ga": 2, "O": 67, "Si": 5, "Sn": 27}, "density_g_per_cm3": 6.027, "youngs_modulus_gpa": 123.908, "mean_coordination": 5.588, "mean_bond_length_angstrom": 2.026, "formation_energy_ev_per_atom": -1.904, "static_dielectric_constant": 14.939, "refractive_index": 2.061, "tauc_gap_ev": 2.485, "bulk_modulus_gpa": 113.701, "shear_modulus_gpa": 46.993, "electronic_dielectric_constant": 4.047, "hse06_gap_between_levels_at_gamma_ev": 2.142, "failures": [], "structure_from_the_learned_potential": {"cubic_cell_side_angstrom": 10.811, "positions_angstrom": {"Ga": [[2.626, 1.391, 8.563], [3.576, 9.246, 7.884]], "O": [[5.205, 10.61, 0.756], [4.456, 9.849, 9.315], [4.403, 1.77, 8.918], [6.597, 7.27, 5.279], [6.627, 0.389, 7.504], [2.21, 5.131, 6.401], [0.508, 1.684, 1.24], [7.964, 6.675, 7.701], [6.201, 3.813, 3.581], [4.626, 8.451, 6.491], [9.102, 6.008, 0.042], [9.118, 4.233, 8.773], [9.801, 8.119, 9.536], [6.712, 3.367, 8.158], [1.59, 8.792, 9.482], [7.876, 3.767, 1.227], [2.766, 0.021, 7.256], [10.222, 10.26, 0.344], [9.298, 3.114, 3.838], [1.081, 2.999, 3.958], [7.691, 9.99, 9.402], [10.381, 3.293, 6.25], [7.846, 4.752, 5.665], [9.792, 0.259, 6.002], [10.532, 5.753, 6.995], [0.931, 5.672, 9.282], [4.671, 3.613, 0.802], [6.562, 1.759, 10.576], [3.627, 2.861, 4.323], [0.546, 5.778, 4.267], [8.076, 9.042, 6.609], [1.027, 2.513, 8.914], [5.975, 6.262, 2.618], [9.8, 0.77, 3.081], [1.788, 10.031, 2.186], [8.923, 5.804, 2.754], [2.032, 0.563, 10.143], [3.269, 1.587, 1.835], [7.815, 10.495, 1.414], [2.222, 7.902, 5.626], [2.748, 2.733, 7.061], [9.152, 7.054, 5.23], [0.36, 8.777, 3.989], [9.601, 8.188, 1.706], [1.397, 6.951, 1.093], [6.07, 1.249, 2.782], [8.871, 1.731, 8.352], [3.308, 7.355, 8.346], [3.905, 8.203, 3.43], [7.67, 2.002, 5.699], [1.473, 0.504, 4.776], [0.078, 4.199, 1.59], [6.031, 9.274, 2.752], [9.242, 2.133, 10.804], [6.515, 10.599, 5.009], [6.434, 5.038, 10.37], [5.065, 1.88, 6.17], [0.058, 8.449, 7.261], [10.534, 10.531, 8.626], [4.147, 6.223, 0.275], [3.962, 5.893, 4.597], [2.859, 4.511, 2.452], [6.885, 7.687, 0.599], [5.133, 5.095, 6.656], [3.484, 8.568, 0.602], [4.021, 4.535, 9.163], [3.881, 10.478, 4.601]], "Si": [[4.799, 4.796, 10.561], [6.333, 10.72, 1.966], [0.186, 8.969, 8.752], [7.948, 7.5, 6.317], [6.449, 1.024, 6.002]], "Sn": [[8.418, 3.245, 7.049], [10.492, 6.214, 1.512], [3.153, 1.294, 5.567], [4.841, 2.788, 2.591], [1.747, 2.966, 1.988], [7.422, 5.761, 1.271], [4.758, 3.363, 7.697], [9.464, 2.638, 1.903], [2.409, 7.06, 10.2], [5.393, 9.037, 4.694], [3.67, 6.601, 6.521], [3.161, 10.567, 0.739], [5.966, 5.343, 4.718], [2.292, 9.365, 4.076], [5.906, 0.34, 9.442], [8.673, 10.671, 7.583], [10.794, 1.135, 10.098], [0.931, 4.196, 7.722], [7.699, 3.214, 10.006], [9.575, 6.201, 8.811], [8.455, 9.034, 0.178], [2.383, 4.578, 4.406], [4.975, 7.755, 1.662], [10.514, 1.61, 4.836], [0.286, 7.397, 5.633], [10.555, 9.891, 2.302], [9.484, 4.992, 4.549]]}}, "structure_relaxed_by_dft": {"cubic_cell_side_angstrom": 10.788, "positions_angstrom": {"Ga": [[2.613, 1.384, 8.541], [3.526, 9.21, 7.89]], "O": [[5.21, 10.552, 0.777], [4.405, 9.858, 9.319], [4.394, 1.772, 8.901], [6.572, 7.246, 5.272], [6.611, 0.405, 7.494], [2.214, 5.124, 6.382], [0.512, 1.686, 1.235], [7.944, 6.659, 7.7], [6.2, 3.783, 3.578], [4.614, 8.444, 6.488], [9.078, 6.0, 0.044], [9.1, 4.226, 8.764], [9.807, 8.1, 9.525], [6.694, 3.359, 8.146], [1.626, 8.772, 9.402], [7.84, 3.75, 1.235], [2.756, 0.021, 7.226], [10.22, 10.229, 0.339], [9.284, 3.112, 3.831], [1.089, 2.992, 3.951], [7.672, 9.962, 9.384], [10.367, 3.293, 6.241], [7.823, 4.752, 5.652], [9.781, 0.239, 5.981], [10.523, 5.754, 6.989], [0.947, 5.648, 9.271], [4.648, 3.599, 0.802], [6.541, 1.745, 10.57], [3.628, 2.863, 4.291], [0.539, 5.774, 4.247], [8.016, 9.027, 6.601], [1.017, 2.519, 8.904], [5.948, 6.229, 2.612], [9.78, 0.769, 3.078], [1.788, 10.008, 2.179], [8.881, 5.794, 2.754], [2.014, 0.548, 10.117], [3.269, 1.57, 1.827], [7.828, 10.464, 1.419], [2.219, 7.893, 5.632], [2.727, 2.733, 7.035], [9.124, 7.045, 5.223], [0.354, 8.758, 3.984], [9.579, 8.164, 1.714], [1.376, 6.966, 1.078], [6.083, 1.231, 2.789], [8.856, 1.731, 8.327], [3.34, 7.306, 8.346], [3.893, 8.19, 3.418], [7.666, 2.006, 5.69], [1.467, 0.505, 4.762], [0.062, 4.192, 1.581], [6.059, 9.223, 2.769], [9.212, 2.119, 10.78], [6.509, 10.58, 5.0], [6.411, 5.022, 10.34], [5.052, 1.885, 6.149], [0.025, 8.45, 7.226], [10.509, 10.517, 8.607], [4.134, 6.204, 0.281], [3.954, 5.895, 4.579], [2.818, 4.544, 2.428], [6.866, 7.669, 0.595], [5.126, 5.072, 6.628], [3.467, 8.54, 0.599], [3.986, 4.522, 9.139], [3.883, 10.466, 4.575]], "Si": [[4.778, 4.781, 10.533], [6.345, 10.673, 1.979], [0.194, 8.96, 8.719], [7.917, 7.481, 6.31], [6.439, 1.032, 5.985]], "Sn": [[8.402, 3.255, 7.037], [10.464, 6.204, 1.522], [3.145, 1.3, 5.54], [4.852, 2.753, 2.575], [1.751, 2.967, 1.975], [7.398, 5.743, 1.263], [4.745, 3.357, 7.678], [9.436, 2.628, 1.9], [2.409, 7.029, 10.174], [5.388, 9.018, 4.698], [3.679, 6.584, 6.51], [3.163, 10.537, 0.722], [5.95, 5.332, 4.686], [2.289, 9.349, 4.069], [5.89, 0.335, 9.424], [8.656, 10.647, 7.56], [10.769, 1.137, 10.076], [0.942, 4.186, 7.703], [7.675, 3.201, 9.985], [9.56, 6.189, 8.797], [8.446, 9.006, 0.175], [2.378, 4.579, 4.384], [4.968, 7.744, 1.66], [10.486, 1.613, 4.831], [0.283, 7.388, 5.614], [10.532, 9.868, 2.298], [9.456, 4.988, 4.535]]}}, "run_times": ["r²SCAN response to a field in our DFT code, 4 runs (100 to 101 atoms): 29 to 36 s each on one H100."]}